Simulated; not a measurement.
{"formula": "Mg2Al2Se5", "space_group": "P-3m1", "property": "point defect", "of": {"defect": "Mg on Al's site"}, "method": {"name": "DD-RSH-CAM supercell at one k-point, with the atoms held where r²SCAN+rVV10 left them after a search in PBEsol, and corrected for its size", "program": "VASP 6.6.1, with our DFT code for the band gap and the permittivities, and pydefect 0.10.1 for the correction"}, "notes": ["Charges from +1 to −1 were calculated, in a supercell of 63 atoms whose images lie 10.2 Å apart. There, at one mean-value k-point, away from Γ, VASP relaxed ten defect structures with PBEsol, and then, with r²SCAN+rVV10, the best at each charge that the defect held. A relaxation stops, often at its first step in the second functional, once it is predicted to gain under 4 meV more in the first or 8 meV in the second, and that gain is counted. One that runs out of steps may have up to 50 meV left. The size correction (after Kumagai and Oba) uses a static permittivity of 7.3 to 10.5 by axis.", "VASP then ran DD-RSH-CAM on four of the defect's structures and on the perfect cell, with the atoms held. Those are the states that were stable in r²SCAN or might become so, and the hybrid hasn't tested any other charge. The valence-band top is the perfect cell's highest level, moved by r²SCAN's step from its k-point to the true top, and the gap of 2.7 eV is DD-RSH-CAM's by our DFT code. DD-RSH-CAM's share of exact exchange falls from 100% at short range to 19% at long range, which is the inverse of the crystal's electronic permittivity, and is half way between at 0.4 Å.", "Only the nearest neighbours are listed, so longer bonds may be left out.", "The remaining notes are on the crystal's structure and ground state.", "The gap in r²SCAN+rVV10 is typically 20 to 30% too narrow, by our tests."], "structure": {"cell": {"a": 3.873, "c": 16.034}, "sites": [["Mg", "2d", "1/3", "2/3", 0.099], ["Al", "2d", "1/3", "2/3", 0.67], ["Se", "1a", 0, 0, 0], ["Se", "2d", "1/3", "2/3", 0.3956], ["Se", "2d", "1/3", "2/3", 0.8126]], "relaxed_in": "r²SCAN+rVV10", "starting_structure": "a calculated one from the Materials Project"}, "values": {"host_band_gap_eV": 2.7, "stable_charges": [0, -1], "further_charges_may_be_stable": true, "transition_levels": [{"charges": "0/-1", "above_valence_band_eV": 0.56, "below_conduction_band_eV": 2.14}]}, "ground_state": {"method": "r²SCAN+rVV10", "program": "our DFT code", "energy_above_hull_meV_per_atom": 17, "magnetic_order": "none"}, "notes_on_the_results": {"notes": ["As the Fermi level rises through the gap, the defect's charge goes from 0 to −1. (0/−1) lies 0.56 eV above the valence-band top and 2.14 eV below the conduction-band bottom. No positive state was found to be stable in the gap (but no starting structure put a second hole into the first one's distortion).", "Counting from the valence-band top, the study from r²SCAN+rVV10's energies, in HSE06's gap of 2.1 eV, has (0/−1) at 0.57 eV. That puts (0/−1) 1.56 eV below HSE06's conduction-band bottom. That study's energy at a charge of 0 isn't plain r²SCAN's, whose self-interaction tends to spread a carrier. The trapped hole's energy is taken from its orbital, as calculated in the same structure without that carrier.", "At a charge of −1, it has 4 Se at 2.43 to 2.61 Å, where Al had 4 Se at 2.29 to 2.47 Å. At a charge of 0, with one unpaired electron and 37% of the atoms' spin on one Se, it has 4 Se at 2.48 to 2.58 Å, where Al had 4 Se at 2.29 to 2.47 Å.", "With self-interaction taken out, the study in r²SCAN traps a hole 0.57 eV from the valence-band top, at a charge of 0. Methods can differ by half an eV or more on such a carrier, even on one structure."], "on_the_method": {"known_error": "This sort of defect wasn't checked systematically, but donors' levels deeper than 0.1 eV were 0.4 eV from measured ones on average, and anion vacancies' 0.2 eV."}}, "run_times": {"this_property": ["Our DFT code, r²SCAN DFPT permittivity and Born charges with their ground state (9 atoms, 98 k-points, 300-point k-mesh for the density and further k-points of its own for the field's response): 29 s on 16 vCPUs (AMD EPYC).", "Our DFT code, RPA@r²SCAN dielectric matrix at one q-point with its ground state (9 atoms, 4 k-points, 869 empty bands, 150 eV screening cutoff): 13 s on 16 vCPUs (AMD EPYC).", "Our DFT code, DD-RSH-CAM single point (9 atoms, 72 k-points): 36 s on 16 vCPUs (AMD EPYC).", "Our DFT code, DD-RSH-CAM's screened stand-in single point with band energies (9 atoms, 72 k-points, bands at 1 k-point): 44 s on 16 vCPUs (AMD EPYC).", "Our DFT code, r²SCAN single point, 2 runs (9 atoms): 9 s (72 k-points) and 9 s (225 k-points) on 4 vCPUs (AMD EPYC).", "Our DFT code, r²SCAN single point with band energies, 2 runs (9 atoms, 72 k-points): 9 s (bands at 3 k-points) and 12 s (bands at 55 k-points) on 4 vCPUs (AMD EPYC).", "Our DFT code, HSE06 single point with band energies (9 atoms, 72 k-points, bands at 1 k-point): 37 s on 16 vCPUs (AMD EPYC).", "Our DFT code, r²SCAN single point with band energies (9 atoms, 144 k-points, bands at 4 k-points): 7 s on 4 vCPUs (AMD EPYC).", "Our DFT code, r²SCAN DFPT Γ-point phonons, permittivity and Born charges with their ground state (9 atoms, 98 k-points, 300-point k-mesh for the density and further k-points of its own for the field's response): 44 s on 16 vCPUs (AMD EPYC).", "pydefect, finite-size charge corrections, 16 runs: 3 to 6 s each on 4 vCPUs (AMD EPYC), summing to 67 s.", "Its runs, timed or not, include those on the perfect crystal, and the semilocal search for the defect's structures."]}}